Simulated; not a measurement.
{"film": "amorphous In–Ga oxide (In:Ga = 1:1)", "defect": "one added H", "method": "Plane-wave PAW DFT in VASP 6.6.1, with the potentials In_d, Ga_d_GW, Zn, O and H, at 450 eV, in a periodic amorphous cell of about 72 metal atoms, made self-consistent at the one k-point (¼, ¼, ¼). Each run begins with a rough one in PBEsol, which in a charged cell gives a BRMIX warning, as it starts from neutral atoms. Every run is a single point at a structure that r²SCAN relaxed in our DFT code, in a cell that a learned potential had quenched. A defect's structure is a minimum from a search about one site. It needn't be the lowest there, nor its charge the stable one. The cell has one defect for about 100 O, and a uniform background cancels any charge. Its O are matched to the perfect film's by the least movement, which also names any vacant site, and a distance from the defect is from the nearest of that site and its H. The O K edge is the absorption of X-rays by one O's 1s electron, in the dipole approximation, as the mean of three polarisations. The cell is made self-consistent, without spin, with a whole 1s electron or half of one taken from that O and from the cell, in the meta-GGA r²SCAN or LAK. With that density held, the empty levels are found at four special k-points. A line's energy is its level, plus the cost in total energy of the whole hole in the same functional, plus one constant for each method, which puts crystalline ZnO's highest peak at 537.6 eV, the median of seven published spectra, which span 1.1 eV. Lines are Gaussians, 1 eV wide at half height, and there are no vibrations or excitations of a second electron. Everything is for 528 to 548 eV. The edge is where the cross-section first reaches 0.25 Mb, the mean energy is weighted by it, and a peak is a maximum that stands out by 3% of the highest. An initial-state shift is the depth of r²SCAN's 1s level with no hole, less the mean in the perfect cell. For that, the levels of the half of the atoms that lie furthest from the defect are aligned with the perfect cell's. The O is the hydroxyl's, or at a vacancy the one within 4 Å whose level the vacancy changes most, up or down. It's compared with the O at the same site of the perfect film. A film's spectrum would be the mean over all its O. The initial-state shifts aren't corrected for the charged defect's periodic images or background. In, Ga and Zn count as bonded to O within 2.65, 2.35 and 2.5 Å, and to H within 2.45, 2.2 and 2.25, and H to O within 1.3.", "film's_making": "The film is modelled by 8 cubic, periodic and stoichiometric cells of 180 atoms, with no surface and no hydrogen of their own. A learned potential cooled each from a melt, at 10 K/ps from 1,900 to 700 K, at no pressure. r²SCAN relaxed the cells to zero pressure, though a cube keeps a shear stress of about 1 GPa, and aged them: it put a vacancy (neutral, and +2) or a proton at each O, or a hydride beside each metal atom, relaxed, undid that and relaxed again, and kept any form that was over 0.04 eV lower with no O–O or metal–metal bond. A wider search can still find lower ones. A sputtered or ALD film isn't made so, and its structure may differ.", "known_errors": "At three sites in r²SCAN with a whole hole, a 3×3×3 mesh in place of the four k-points changed the cross-section by 1% on average, and moved the edge and peaks by at most 0.1 eV, though a faint peak can come or go. No larger cell was tried, and no second code has repeated a spectrum.", "lab_check": "Six measured peaks of crystalline β-Ga₂O₃, In₂O₃ and Mg(OH)₂ were compared with our nearest ones. On the scale that we had fixed beforehand, from the highest peaks of ZnO and MgO, r²SCAN's with a whole hole were 1.0 eV off on average, or 30% of the peaks' spacing, which misses our bar of 15%. That matched different peaks of MgO, so after seeing the spectra we set the scale here on ZnO alone. On it the miss is 0.5 eV (15%) with a whole hole in either functional, which is no fresh test. Half a hole does as well on the oxides, but gives no separate first peak in the hydroxide. The heights weren't checked, and we found no measured spectrum of a film like these or of a defect.", "series": "O K edges: added H atoms in amorphous In–Ga oxide (In:Ga = 1:1)", "cell": {"name": "cell 7, site 74", "atoms_with_no_defect": "In36 Ga36 O108", "side_Å": 13.26, "film's_density_g/cm³": 6.02}, "charge": "+1", "hydrogen_is": "a hydroxyl", "atoms_within_4_Å_of_the_defect_or_described_below,_by_their_numbers_in_this_cell,_xyz_in_Å": "H 180: 0.00 0.00 0.00; O 97: 0.74 0.58 -0.25; O 75: -1.75 0.22 0.38; O 124: 0.25 -1.47 -2.04; In 21: -1.34 2.25 0.48; In 31: 1.71 0.04 -2.05; In 32: 1.83 1.85 1.03; Ga 58: -2.25 -1.05 1.63; O 160: -0.04 2.08 2.15; O 122: 1.42 -3.01 0.07; O 88: -1.72 -2.68 1.00; O 154: 2.16 0.49 2.58; O 74: -2.20 2.15 -1.53; Ga 36: -1.48 -1.70 -2.61; O 177: 0.22 3.49 -0.36; In 6: -3.43 0.32 -0.87; O 162: 2.65 2.16 -0.96; In 20: 0.21 0.41 3.58; O 137: 0.98 1.72 -3.03; Ga 43: 1.19 -3.03 -1.76; O 91: -1.70 -0.59 3.28; Ga 39: 1.32 3.14 -1.85; O 175: -1.96 -0.09 -3.36; O 165: -3.08 -1.86 -1.69", "O": "atom 97", "is": "a hydroxyl's O", "neighbours_(and_how_many_O_each_metal_has)": "In at 2.11 Å (5 O), In at 2.12 Å (6 O); H at 0.973 Å", "from_the_defect_Å": 0.97, "in_the_perfect_film": "In at 2.01 Å (5 O), In at 2.04 Å (5 O), In at 2.22 Å (6 O)", "moved_from_there_Å": 0.38, "initial-state_shift_in_r²SCAN_eV": 0.47, "of_which_the_change_from_the_perfect_film_eV": 1.23, "absorption_in_the_perfect_film": {"cross-section_in_Mb_at_every_0.5_eV_from_528_eV": {"r²SCAN, whole hole": "0.00 0.00 0.00 0.01 0.05 0.15 0.31 0.54 0.75 0.83 0.74 0.55 0.44 0.44 0.48 0.56 0.63 0.65 0.67 0.65 0.64 0.69 0.71 0.69 0.63 0.58 0.52 0.44 0.37 0.36 0.38 0.40 0.43 0.45 0.45 0.44 0.42 0.39 0.37 0.35 0.33", "r²SCAN, half a hole": "0.00 0.00 0.01 0.03 0.08 0.18 0.33 0.55 0.76 0.88 0.84 0.65 0.53 0.50 0.56 0.65 0.67 0.70 0.71 0.70 0.75 0.82 0.85 0.84 0.80 0.75 0.64 0.52 0.47 0.47 0.47 0.48 0.51 0.54 0.53 0.50 0.46 0.43 0.41 0.38 0.39", "LAK, whole hole": "0.00 0.00 0.00 0.02 0.07 0.17 0.33 0.56 0.72 0.78 0.69 0.52 0.43 0.43 0.49 0.59 0.63 0.62 0.64 0.63 0.63 0.68 0.67 0.63 0.58 0.54 0.50 0.43 0.37 0.37 0.40 0.41 0.44 0.45 0.44 0.42 0.40 0.37 0.35 0.32 0.32"}, "peaks_in_eV_(and_Mb)": {"r²SCAN, whole hole": "532.5 (0.83), 537.0 (0.67), 538.8 (0.71), 544.6 (0.45)", "r²SCAN, half a hole": "532.6 (0.89), 539.1 (0.85), 544.6 (0.54)", "LAK, whole hole": "532.4 (0.78), 538.6 (0.68), 544.5 (0.45)"}, "edge_eV": {"r²SCAN, whole hole": 530.85, "r²SCAN, half a hole": 530.77, "LAK, whole hole": 530.77}, "mean_energy_eV": {"r²SCAN, whole hole": 538.55, "r²SCAN, half a hole": 538.67, "LAK, whole hole": 538.52}}, "absorption_with_the_defect": {"cross-section_in_Mb_at_every_0.5_eV_from_528_eV": {"r²SCAN, whole hole": "0.00 0.00 0.00 0.00 0.00 0.00 0.00 0.00 0.02 0.07 0.19 0.36 0.55 0.68 0.68 0.63 0.68 0.81 0.97 1.06 1.04 1.09 1.05 0.92 0.85 0.85 0.75 0.56 0.48 0.48 0.46 0.40 0.35 0.30 0.30 0.32 0.32 0.32 0.37 0.42 0.47", "r²SCAN, half a hole": "0.00 0.00 0.00 0.00 0.00 0.00 0.00 0.01 0.05 0.11 0.21 0.33 0.50 0.61 0.55 0.44 0.46 0.59 0.69 0.76 0.88 1.05 1.11 1.13 1.21 1.20 0.99 0.79 0.73 0.71 0.68 0.60 0.49 0.43 0.40 0.38 0.36 0.39 0.43 0.47 0.50", "LAK, whole hole": "0.00 0.00 0.00 0.00 0.00 0.00 0.00 0.00 0.01 0.06 0.17 0.34 0.54 0.71 0.77 0.72 0.68 0.79 0.98 1.04 0.94 0.99 1.00 0.88 0.79 0.79 0.74 0.57 0.47 0.49 0.48 0.41 0.35 0.30 0.30 0.31 0.32 0.32 0.36 0.41 0.45"}, "peaks_in_eV_(and_Mb)": {"r²SCAN, whole hole": "534.7 (0.70), 538.6 (1.10)", "r²SCAN, half a hole": "534.5 (0.61), 540.2 (1.23)", "LAK, whole hole": "534.9 (0.77), 537.3 (1.05), 538.8 (1.02)"}, "edge_eV": {"r²SCAN, whole hole": 533.19, "r²SCAN, half a hole": 533.18, "LAK, whole hole": 533.26}, "mean_energy_eV": {"r²SCAN, whole hole": 539.5, "r²SCAN, half a hole": 540.13, "LAK, whole hole": 539.48}}, "change_from_the_perfect_film_eV": {"edge": {"r²SCAN, whole hole": 2.34, "r²SCAN, half a hole": 2.41, "LAK, whole hole": 2.49}, "mean energy": {"r²SCAN, whole hole": 0.95, "r²SCAN, half a hole": 1.46, "LAK, whole hole": 0.96}}, "run_times": ["r²SCAN ground state, with core levels and field gradients, in VASP, 2 runs (180 to 181 atoms): 663 to 847 s each on 16 vCPUs (AMD EPYC).", "r²SCAN single point with a core hole, and its absorption at that density, in VASP, 2 runs (180 to 181 atoms): 2,356 to 3,161 s each on 16 vCPUs (AMD EPYC).", "r²SCAN single point with half a core hole, and its absorption at that density, in VASP, 2 runs (180 to 181 atoms): 2,564 to 3,157 s each on 16 vCPUs (AMD EPYC).", "LAK single point with a core hole, and its absorption at that density, in VASP, 2 runs (180 to 181 atoms): 1,679 to 2,767 s each on 16 vCPUs (AMD EPYC).", "LAK ground state, with core levels and field gradients, in VASP, 2 runs (180 to 181 atoms): 681 to 903 s each on 16 vCPUs (AMD EPYC)."]}